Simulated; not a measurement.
{"material": "amorphous Ta₀.₉Hf₀.₁O₂.₄₅ on Si₃Ge", "family": "amorphous insulators on silicon, germanium and other cubic channels", "design": {"channel": "Si3Ge", "host": "Ta", "guest": "Hf", "share": 0.1, "nitrogen": 0}, "what": "one cell of amorphous Ta₀.₉Hf₀.₁O₂.₄₅", "formula": "Hf3Ta26O71", "method": "Quenched from the melt with the learned potential PET-MAD, which also gave the vibrations, and relaxed with its cell in r²SCAN (our DFT code). The gap with vibrations is from one snapshot, so its difference from the gap at rest is noisy. A gap is at Γ. It passes over one filled level for every 20 anions, and up to as many empty ones that are spread over fewer than ten atoms. The optical permittivity is from r²SCAN in VASP.", "check_against_measurements": {"summary": "This method failed its check, against internal photoemission from one group on 12 channels and photoemission from seven groups on silicon. Between channels, a change in the insulator's conduction edge over the channel's valence edge was 0.68 eV off (root mean square), where 0.5 was allowed and predicting no change gives 0.70. A change of insulator was 0.69 eV off for electrons, against 0.64, and 0.87 for holes, against 0.92. Without silica, both were about twice as far off as predicting no change. Against internal photoemission, the conduction edges of insulators other than silica lay 0.5 eV too low on silicon, on average, and 0.5 eV too high on germanium. Barriers for holes were 0.7 eV too high on average, and Al₂O₃'s and HfO₂'s on silicon 0.9 to 2.3 eV too high. Nine of the alloy channels weren't compared, SiGe among them. The channel's gap, which the barrier for electrons subtracts, is unchecked, as are the density, the permittivity and the bonds.", "properties": {}}, "caveats": ["By our own rule, a cell is partly crystallised if its cations' strongest Bragg peak is over half a perfect crystal's. Glassy ones have 0.15 to 0.4 of it, and some lie between.", "The hybrid's gaps of these glasses can miss those of real films by about 2 eV either way. Silica's is 9.9 eV against a measured 8.9 (Afanas'ev and Stesmans, 2000)."], "quench_ps": 13.8, "partly_crystallised": false, "density_g_cm3": 7.277, "optical_permittivity_zz": 4.019, "gap_ev": {"r2scan": 3.802, "hse06": 4.866, "dielectric_dependent_pbe0": 5.622, "dielectric_dependent_pbe0_with_vibrations": 5.405}, "cations": {"Hf": {"anions_around": 6.333, "median_bond_angstrom": 2.107}, "Ta": {"anions_around": 5.577, "median_bond_angstrom": 1.947}}, "largest_force_left_ev_angstrom": 0.044, "structure_from_learned_potential": {"lattice_angstrom": [[11.351, 0.0, 0.0], [0.0, 11.351, 0.0], [0.0, 0.0, 11.351]], "sites_fractional": [["Hf", 0.9155, 0.8197, 0.9251], ["Ta", 0.7503, 0.969, 0.1619], ["Hf", 0.9526, 0.1294, 0.9599], ["Ta", 0.008, 0.3642, 0.7343], ["Ta", 0.3247, 0.8421, 0.6279], ["O", 0.6004, 0.992, 0.8088], ["O", 0.7949, 0.775, 0.4528], ["Ta", 0.5557, 0.4982, 0.3317], ["O", 0.7321, 0.9753, 0.5512], ["O", 0.4656, 0.172, 0.4571], ["O", 0.2588, 0.9312, 0.0195], ["O", 0.0311, 0.9702, 0.8971], ["O", 0.1775, 0.3464, 0.7442], ["Ta", 0.1957, 0.0011, 0.8646], ["O", 0.2982, 0.372, 0.1197], ["O", 0.4107, 0.8414, 0.1654], ["O", 0.776, 0.7149, 0.9634], ["O", 0.454, 0.8274, 0.9236], ["O", 0.232, 0.8702, 0.7743], ["O", 0.1238, 0.9527, 0.2033], ["O", 0.1394, 0.5553, 0.139], ["O", 0.9035, 0.6163, 0.2879], ["Ta", 0.1786, 0.5539, 0.5451], ["O", 0.0111, 0.2396, 0.6083], ["Ta", 0.8838, 0.9188, 0.4541], ["O", 0.5665, 0.708, 0.3284], ["Ta", 0.7349, 0.2975, 0.863], ["Ta", 0.6819, 0.5908, 0.0154], ["O", 0.7216, 0.1385, 0.1832], ["O", 0.6812, 0.5798, 0.1789], ["O", 0.4097, 0.7354, 0.7164], ["O", 0.166, 0.1437, 0.9734], ["O", 0.0416, 0.4931, 0.6074], ["O", 0.2085, 0.7066, 0.5906], ["O", 0.826, 0.8762, 0.7804], ["Ta", 0.7637, 0.2709, 0.2656], ["Ta", 0.2555, 0.4694, 0.2452], ["O", 0.2113, 0.1837, 0.2029], ["O", 0.417, 0.9918, 0.6501], ["O", 0.8297, 0.3609, 0.7426], ["Ta", 0.9726, 0.5033, 0.1908], ["O", 0.2495, 0.7022, 0.9986], ["O", 0.0862, 0.0826, 0.3907], ["O", 0.6187, 0.3643, 0.258], ["O", 0.4171, 0.1112, 0.0913], ["Ta", 0.2943, 0.2123, 0.0577], ["Ta", 0.74, 0.0028, 0.7253], ["Ta", 0.7471, 0.6827, 0.3241], ["O", 0.9586, 0.0054, 0.578], ["O", 0.1688, 0.0928, 0.7286], ["Ta", 0.443, 0.942, 0.0327], ["O", 0.0375, 0.7701, 0.0673], ["O", 0.8355, 0.9951, 0.3183], ["Ta", 0.363, 0.2997, 0.5021], ["O", 0.9802, 0.1536, 0.1336], ["O", 0.7, 0.445, 0.9386], ["O", 0.5782, 0.9629, 0.3607], ["O", 0.8515, 0.9669, 0.0336], ["O", 0.3547, 0.298, 0.9174], ["Ta", 0.331, 0.392, 0.7865], ["Ta", 0.1732, 0.919, 0.3613], ["O", 0.9087, 0.2446, 0.3434], ["O", 0.9456, 0.5541, 0.0396], ["O", 0.604, 0.9552, 0.0861], ["O", 0.8168, 0.1231, 0.8028], ["O", 0.6986, 0.5443, 0.4081], ["Ta", 0.4789, 0.1125, 0.7552], ["O", 0.232, 0.2035, 0.5231], ["Ta", 0.0997, 0.5986, 0.9492], ["O", 0.1708, 0.5488, 0.3829], ["O", 0.615, 0.1314, 0.6376], ["O", 0.3753, 0.0547, 0.8763], ["O", 0.8091, 0.2355, 0.9922], ["O", 0.2453, 0.5347, 0.868], ["O", 0.7546, 0.8095, 0.2087], ["O", 0.7016, 0.2075, 0.4162], ["O", 0.0789, 0.3726, 0.2496], ["O", 0.4037, 0.5429, 0.2591], ["O", 0.8474, 0.3945, 0.1833], ["Ta", 0.0579, 0.1995, 0.2658], ["Ta", 0.4601, 0.8493, 0.333], ["Hf", 0.3908, 0.6588, 0.8756], ["O", 0.0341, 0.7132, 0.8522], ["O", 0.5868, 0.2258, 0.8412], ["O", 0.2174, 0.7694, 0.2822], ["O", 0.3342, 0.965, 0.342], ["O", 0.0043, 0.2501, 0.8553], ["O", 0.1983, 0.9471, 0.5363], ["O", 0.0215, 0.8434, 0.4097], ["Ta", 0.6097, 0.0926, 0.4752], ["Ta", 0.1011, 0.1067, 0.5763], ["O", 0.4066, 0.2592, 0.6819], ["Ta", 0.1863, 0.8118, 0.1218], ["O", 0.0296, 0.4839, 0.8524], ["O", 0.3029, 0.4499, 0.5894], ["O", 0.4031, 0.799, 0.4796], ["O", 0.4483, 0.5082, 0.7929], ["O", 0.494, 0.4188, 0.4564], ["O", 0.5284, 0.6218, 0.9856], ["O", 0.2945, 0.3508, 0.3593]]}, "structure_after_r2scan": {"lattice_angstrom": [[11.172, 0.064, -0.233], [0.064, 11.341, -0.035], [-0.233, -0.035, 11.489]], "sites_fractional": [["Hf", 0.9192, 0.8225, 0.9203], ["Ta", 0.7591, 0.9738, 0.1572], ["Hf", 0.9603, 0.1306, 0.9589], ["Ta", 0.001, 0.3661, 0.7337], ["Ta", 0.3226, 0.8355, 0.628], ["O", 0.6055, 0.989, 0.8059], ["O", 0.7979, 0.7759, 0.4481], ["Ta", 0.5503, 0.5006, 0.349], ["O", 0.7368, 0.9786, 0.5459], ["O", 0.4613, 0.1751, 0.4592], ["O", 0.2568, 0.93, 0.0151], ["O", 0.0319, 0.9721, 0.8891], ["O", 0.1742, 0.3476, 0.7425], ["Ta", 0.1979, 0.0001, 0.8596], ["O", 0.2971, 0.3733, 0.1264], ["O", 0.4094, 0.8495, 0.1629], ["O", 0.7765, 0.7255, 0.9535], ["O", 0.4542, 0.8233, 0.9276], ["O", 0.229, 0.8689, 0.7715], ["O", 0.1254, 0.9467, 0.2022], ["O", 0.1316, 0.5527, 0.1364], ["O", 0.9074, 0.6179, 0.2914], ["Ta", 0.1663, 0.554, 0.5434], ["O", 0.0052, 0.2388, 0.6092], ["Ta", 0.8876, 0.9169, 0.4501], ["O", 0.5627, 0.703, 0.3273], ["Ta", 0.7378, 0.2956, 0.8591], ["Ta", 0.7021, 0.592, 0.0089], ["O", 0.7202, 0.1432, 0.1816], ["O", 0.6996, 0.5904, 0.17], ["O", 0.4093, 0.7307, 0.721], ["O", 0.1636, 0.1421, 0.9771], ["O", 0.0323, 0.4946, 0.6105], ["O", 0.2027, 0.7065, 0.5875], ["O", 0.8319, 0.8732, 0.7706], ["Ta", 0.7576, 0.2738, 0.2696], ["Ta", 0.2492, 0.4691, 0.2497], ["O", 0.2115, 0.183, 0.2071], ["O", 0.413, 0.9862, 0.654], ["O", 0.8231, 0.3599, 0.7354], ["Ta", 0.9631, 0.5049, 0.1884], ["O", 0.2577, 0.696, 0.0056], ["O", 0.0853, 0.0803, 0.3892], ["O", 0.6093, 0.3716, 0.2654], ["O", 0.4168, 0.1109, 0.0968], ["Ta", 0.2924, 0.2134, 0.0654], ["Ta", 0.7429, 0.0013, 0.7193], ["Ta", 0.746, 0.6831, 0.3174], ["O", 0.9644, 0.0018, 0.5757], ["O", 0.1728, 0.0961, 0.7271], ["Ta", 0.4457, 0.9443, 0.0288], ["O", 0.0474, 0.7672, 0.0628], ["O", 0.841, 0.9992, 0.3168], ["Ta", 0.3613, 0.3024, 0.5087], ["O", 0.9799, 0.1502, 0.1357], ["O", 0.7093, 0.4441, 0.9315], ["O", 0.5707, 0.958, 0.3649], ["O", 0.8593, 0.9658, 0.0321], ["O", 0.3507, 0.2956, 0.925], ["Ta", 0.3292, 0.3873, 0.7936], ["Ta", 0.1743, 0.9199, 0.3623], ["O", 0.9087, 0.2479, 0.3446], ["O", 0.9273, 0.5597, 0.0397], ["O", 0.6096, 0.9613, 0.0775], ["O", 0.8195, 0.1209, 0.7991], ["O", 0.7046, 0.5459, 0.4064], ["Ta", 0.4807, 0.1064, 0.7547], ["O", 0.2259, 0.2102, 0.5213], ["Ta", 0.1001, 0.5968, 0.9528], ["O", 0.1583, 0.5471, 0.382], ["O", 0.6097, 0.1249, 0.6355], ["O", 0.3799, 0.0507, 0.8784], ["O", 0.8131, 0.2322, 0.9895], ["O", 0.2456, 0.5329, 0.8724], ["O", 0.7506, 0.8181, 0.2111], ["O", 0.6987, 0.2043, 0.4149], ["O", 0.0751, 0.373, 0.2444], ["O", 0.3965, 0.546, 0.27], ["O", 0.8389, 0.3933, 0.1842], ["Ta", 0.0573, 0.201, 0.267], ["Ta", 0.4486, 0.8455, 0.3347], ["Hf", 0.3954, 0.6536, 0.8783], ["O", 0.035, 0.7095, 0.8517], ["O", 0.5873, 0.2241, 0.8394], ["O", 0.2408, 0.7728, 0.2856], ["O", 0.3352, 0.9732, 0.3477], ["O", 0.0026, 0.2515, 0.8526], ["O", 0.2006, 0.9472, 0.5353], ["O", 0.0262, 0.8392, 0.4039], ["Ta", 0.6073, 0.0899, 0.472], ["Ta", 0.1008, 0.1099, 0.5753], ["O", 0.4029, 0.258, 0.6853], ["Ta", 0.1999, 0.8123, 0.1218], ["O", 0.025, 0.4802, 0.8596], ["O", 0.2939, 0.4525, 0.5896], ["O", 0.4025, 0.7976, 0.4834], ["O", 0.4481, 0.5024, 0.7953], ["O", 0.4956, 0.4241, 0.4741], ["O", 0.543, 0.6188, 0.98], ["O", 0.2942, 0.3532, 0.3636]]}, "run_times": ["r²SCAN and HSE06 on the channel's crystal in our DFT code (8 atoms): 120 s on 16 vCPUs (Intel Xeon).", "melt, quench and vibrations of the glass with PET-MAD, 6 runs (100 atoms): 1,590 to 1,985 s each on 4 vCPUs (AMD EPYC).", "r²SCAN relaxation of the glass in our DFT code, 6 runs (100 atoms): 165 to 435 s each on 16 vCPUs (AMD EPYC, Intel Xeon).", "levels of the glass in our DFT code, once with HSE06 and twice with dielectric-dependent PBE0, 6 runs (100 atoms): 236 to 501 s each on 16 vCPUs (AMD EPYC).", "melt and quench of the insulator on the channel with PET-MAD, 10 runs (211 atoms): 512 to 1,858 s each on 16 vCPUs (AMD EPYC, Intel Xeon).", "r²SCAN relaxation of the stack in our DFT code, 10 runs (211 atoms): 133 to 450 s each on 16 vCPUs (AMD EPYC, Intel Xeon)."]}